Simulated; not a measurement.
{"formula": "Li2SeO4·H2O", "space_group": "P2_1", "property": "dielectric response", "method": {"name": "r²SCAN perturbation theory, at 0 K", "program": "dft"}, "notes": ["Harmonic stretches of bonds to H lie several per cent above the real ones.", "Any group that turns in the real crystal, and would add to the static permittivity, is held here in one orientation.", "The indices and the reflectance, at normal incidence, hold well below the gap and above the vibrations, and the polarisability is by Clausius and Mossotti's relation. A single permittivity is a mean over directions, and the single index and the reflectance follow from the mean electronic permittivity. The principal indices are listed lowest first, and the birefringence is their spread.", "Tensors have x along a and y in the plane of a and b, and a Born tensor is that of the atom at its site's listed position, with a row for each direction of the field. An element's sites are numbered in the structure's order.", "The listed frequencies are harmonic, at Γ and transverse, with each degenerate set given once. Stability away from Γ wasn't calculated.", "The static permittivity is for a cell that keeps its shape, so it leaves out any part from a piezoelectric strain.", "The remaining notes are on the crystal's structure and ground state.", "The gap in r²SCAN is typically 20 to 30% too narrow, by our tests."], "structure": {"cell": {"a": 5.568, "b": 4.955, "c": 8.501, "beta": 107.4}, "sites": [["Li", "2a", 0.058, 0, 0.3989], ["Li", "2a", 0.1823, 0.4905, 0.0023], ["H", "2a", 0.4462, 0.0901, 0.3113], ["H", "2a", 0.4775, 0.1834, 0.4863], ["Se", "2a", 0.2175, 0.9916, 0.7931], ["O", "2a", 0.0564, 0.8702, 0.6121], ["O", "2a", 0.1089, 0.8613, 0.9366], ["O", "2a", 0.1736, 0.3209, 0.7909], ["O", "2a", 0.4163, 1.0303, 0.4127], ["O", "2a", 0.4862, 0.4131, 0.1726]], "relaxed_in": "r²SCAN", "starting_structure": "a calculated one from the Materials Project"}, "values": {"static_permittivity": 4.82, "electronic_permittivity": 2.34, "ionic_permittivity": 2.48, "refractive_index": 1.53, "principal_refractive_indices": [1.511, 1.529, 1.548], "birefringence": 0.037, "reflectance_below_the_gap": 0.044, "electronic_polarisability_Å3_per_formula_unit": 8.24, "static_permittivity_tensor": [[4.5, 0, -0.01], [0, 5.87, 0], [-0.01, 0, 4.08]], "electronic_permittivity_tensor": [[2.3, 0, -0.02], [0, 2.4, 0], [-0.02, 0, 2.32]], "born_charges_e": [{"site": "Li1", "mean": 1.05, "tensor": [[0.94, -0.03, 0.08], [0.06, 1.08, 0.15], [0.04, -0.17, 1.13]]}, {"site": "Li2", "mean": 1.08, "tensor": [[1.16, 0.04, 0.09], [-0.08, 1.05, 0.13], [-0.07, -0.16, 1.04]]}, {"site": "H1", "mean": 0.51, "tensor": [[0.49, 0.12, -0.17], [0.06, 0.51, -0.16], [-0.09, -0.1, 0.52]]}, {"site": "H2", "mean": 0.53, "tensor": [[0.39, 0.02, -0.03], [0.05, 0.69, 0.23], [0.02, 0.19, 0.5]]}, {"site": "Se", "mean": 3.19, "tensor": [[3.08, -0.03, 0.01], [-0.13, 3.29, -0.05], [-0.01, 0.04, 3.2]]}, {"site": "O1", "mean": -1.35, "tensor": [[-0.97, -0.14, -0.18], [-0.11, -1.24, -0.24], [-0.17, -0.27, -1.84]]}, {"site": "O2", "mean": -1.38, "tensor": [[-1.44, -0.14, 0.39], [-0.15, -1.3, 0.26], [0.48, 0.28, -1.38]]}, {"site": "O3", "mean": -1.34, "tensor": [[-0.94, 0.16, -0.04], [0.26, -1.97, 0.02], [0.01, -0.02, -1.12]]}, {"site": "O4", "mean": -0.98, "tensor": [[-0.94, 0, 0.11], [-0.01, -1.05, 0.03], [0.01, 0.06, -0.94]]}, {"site": "O5", "mean": -1.31, "tensor": [[-1.77, -0.24, -0.26], [-0.24, -1.06, -0.01], [-0.22, 0.09, -1.1]]}], "infrared_active_frequencies_cm-1": [63, 79, 83, 111, 120, 127, 134, 139, 143, 170, 188, 201, 210, 237, 251, 295, 308, 313, 320, 334, 349, 359, 379, 385, 387, 425, 425, 439, 441, 446, 454, 458, 482, 492, 498, 501, 514, 520, 541, 643, 670, 701, 795, 851, 857, 866, 867, 874, 895, 905, 918, 1676, 1680, 3485, 3572, 3637, 3653], "permittivity_that_each_adds": [0.44, 0.03, 0.0, 0.03, 0.0, 0.03, 0.05, 0.03, 0.02, 0.0, 0.02, 0.03, 0.0, 0.03, 0.06, 0.13, 0.01, 0.14, 0.01, 0.04, 0.01, 0.02, 0.02, 0.07, 0.03, 0.02, 0.04, 0.06, 0.01, 0.18, 0.1, 0.02, 0.03, 0.06, 0.2, 0.07, 0.01, 0.02, 0.01, 0.03, 0.0, 0.05, 0.03, 0.04, 0.0, 0.08, 0.04, 0.03, 0.0, 0.06, 0.0, 0.01, 0.01, 0.01, 0.0, 0.01, 0.0], "other_optical_frequencies_cm-1": [], "highest_polar_longitudinal_frequency_cm-1": 3654}, "ground_state": {"method": "r²SCAN", "program": "dft", "energy_above_hull_meV_per_atom": 6, "magnetic_order": "none"}, "notes_on_the_results": {"notes": ["Of the 2.48 that the ions add to the mean permittivity, 0.44 comes from the vibration at 63 cm⁻¹ (kinetic energy 81% O). The polar vibrations' mean frequency, weighted by what each adds and taken over inverse squares, is 134 cm⁻¹.", "The lowest optical vibration's kinetic energy is 81% O, and the highest one's 94% H."], "on_the_method": {"known_error": "In our tests against measurements, in r²SCAN, electronic permittivities of main-group and closed-shell compounds were typically 4% too high (65 crystals), and static ones under 20 were 4% off (85, mostly measured at room temperature), but no tested crystal was molecular or hydrogen-bonded."}}, "run_times": {"this_property": ["r²SCAN DFPT Γ-point phonons, permittivity and Born charges with their ground state (20 atoms, 36 k-points, further k-points of its own for the field's response): 64 s on 16 vCPUs (Intel Xeon)."]}}